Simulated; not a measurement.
{"title": "A matched pair for the selective deposition of Ru: Ru(EtCp)(dmpd), with EtOH as the inhibitor, on Ru(0001) and on SiOCH", "precursor": "Ru(EtCp)(dmpd) [(2,4-dimethylpentadienyl)(ethylcyclopentadienyl)ruthenium]", "inhibitor": "EtOH [ethanol]", "co-reactant": "H₂ [hydrogen]", "series": ["Selective deposition: each precursor, after EtOH [ethanol], on two surfaces. The first is bare Ru(0001), and the second is methylated amorphous SiO₂ (a model of SiOCH), with 2.8 Si–CH₃ and 1.4 OH per nm²", "Selective deposition: Ru(EtCp)(dmpd) [(2,4-dimethylpentadienyl)(ethylcyclopentadienyl)ruthenium], after each inhibitor, on two surfaces. The first is bare Ru(0001), and the second is methylated amorphous SiO₂ (a model of SiOCH), with 2.8 Si–CH₃ and 1.4 OH per nm²"], "method": "Plane-wave PAW DFT, on periodic slabs. Learned potentials quenched any glass and proposed the poses and paths, and r²SCAN+rVV10 refined the lowest, so it gives the structures, bond lengths and charges. The other functionals' energies are single points on those structures, with hybrids only where the slab has a gap. A lower pose or path may exist, and only a few sorts of first reaction were searched. On a layer those were up to three sorts at what is left of the surface, and one attack on the inhibitor.", "known_errors": "Such calculations failed our test of whether they predict a measured selectivity. A kinetic rule, which we fixed beforehand, turned their energies into a call of growth on one surface, on the other, or with no selectivity. It was right for 22 of 50 published cases (44%), where always saying “no selectivity” is right for 25. Of the 25 selective cases it got 6 and had 3 backwards, and it called 9 of the other 25 selective. Where all the functionals agreed it was right for 19 of 38. On 24 further cases it got 11, as does that same guess. This tests the slabs, the energies and that rule together, and says nothing of any one energy's accuracy. The simpler comparisons of rates that are given here weren't tested themselves, and neither they nor the methods' agreement should be read as a forecast of whether or where a film grows. Each surface is one small, ideal patch, which is taken to stay as it is. A rate is that of the most reactive site that was found, however scarce, so a face with few such sites can seem as reactive as one with many. Steps, grain boundaries, dirt, later reactions, the precursor's decomposition in the gas and the growth of nuclei are left out, so a ratio of first steps' rates isn't a film's selectivity. This method's transition states missed our check against measurements: r²SCAN+rVV10 put 18 of 19, mostly of small molecules on silicon and metals, lower against the gas than experiments do, and was off by 0.38 eV on average (76% of their mean size, or 3.7 decades in a rate at 250 °C), and rev-vdW-DF2 by 0.30 eV (59%). A second check judged r²SCAN+rVV10's mean errors by pass marks that we fixed beforehand. Its measurements are mostly of small molecules, and its desorptions mostly of weakly bound ones, near 200 K. The 55 free-energy barriers to desorption from metals were 22% off, mostly too high, which passes, but is no better than guessing one value for all (rev-vdW-DF2 was 30% off, mostly too low, and misses). Without Au and Ag r²SCAN+rVV10's error is 32%, which would miss. The 31 on bare oxides and graphite were 18% off, which passes (rev-vdW-DF2 was 29% off, and misses). The 20 prefactors of desorption were 1.5 decades off, mostly too high, which only just passes, but is no better than guessing one value for all. The 16 free-energy barriers to a first reaction on metals were 26% off, mostly too low, which misses (rev-vdW-DF2 was 26% off, mostly too low, and misses). The 14 free-energy barriers to a layer's decomposition on metals were 51% off, mostly too high, which misses, and is no better than guessing one value for all (rev-vdW-DF2 was 50% off, and misses). The worst was four times too high, in a perfect layer that left its fragments no free site, and 3 more layers gave no value. The 10 chances that a precursor reacts at a collision were 4.2 decades off, too high in 8, which misses, and is no better than guessing one value for all (rev-vdW-DF2 was 4.0 decades off, too high in 8, and misses). About half of those references are our estimates from the dose that saturates a face, whereas the calculation is for its best site. The 12 chances that H₂ or CH₄ reacts at a collision with a metal were 1.6 decades off, too high in 12, which passes (rev-vdW-DF2 was 1.0 decades off, too high in 10, and passes). The 43 full layers' densities were 27% off, which misses. On metals the outcome was right for 42 of 43 molecules that react on heating, and 18 of 27 that leave whole, which misses. Another 5 of its slowest cases hadn't ended. No rate was checked for a precursor of Mo, Ru or Hf, on a native oxide, or for any precursor on a layer. The SiOCH slab may not be in its lowest form. ", "definitions": "Energies are electronic ones, in eV, with no zero-point term. A binding energy, a top and a reaction energy count from the surface and the molecule apart, and are negative where they lie lower. A reaction's top is its highest saddle, or what stands in for one, and its products may lie higher still. Its barrier is that top above the whole molecule's bound state, as it's given. No barrier was searched between that state and the gas or a path's start, so the desorption barrier is taken as the binding's size. A reaction's values are those of the site where its path was followed, and its product may lie lower at another. A table of the fastest reaction's rates takes each method's own fastest at each temperature. But on a layer each reaction's way in from the gas was followed too, and gives the top where it's the harder step. A layer's loss counts from the intact layer, with any co-reactant apart. It's that of one of the better-held molecules, so a weaker one may go sooner, and the last ones later. A method that has no value for it is given r²SCAN+rVV10's in the fates. Those and the uptakes are a freshly dosed layer's, before any co-reactant. A star marks what is bound to the surface, and ·H a molecule or ligand that has taken up a hydrogen.", "rates": {"about": "Rates are by transition-state theory, from each named method's energies on r²SCAN+rVV10's structures, with a value for each temperature. The spread is the range of the methods' logarithms. rev-vdW-DF2 and optB88-vdW are close kin, so their agreement shows little. Gases are ideal, with their translation, rigid rotation, symmetry number and spin. Calculated vibrations are r²SCAN+rVV10's harmonic ones, of the whole molecule and of the surface's light atoms that it engages. A small imaginary one counts as real, and any under 50 cm⁻¹ is raised to that. Estimated vibrations come from a rule of ours, which turns a gas's rigid motions into soft vibrations and is fitted to calculated ones, so their prefactors are only typical ones. On 919 calculated states, most of them outside that fit, it misses the free energy's thermal part by 12% on average (about 13-fold in a rate at 280 °C), and by far more with bulky ligands, so it's shifted to match a like calculated state where there is one. For a bulky precursor that is bonded or reacting on an insulator's layer, that shift instead comes from fits of ours to how tightly its structure is held, made on about 4,000 calculated states. With each face left out in turn, they miss those states' thermal part by 5% on average (about threefold in a rate at 250 °C). They're less sure in the most crowded states, and at a top that is no saddle. On a conductor's layer the same fits are used, and are less sure, since they were made on insulators. They're corrected there by half of their mean miss on the clean face, for that precursor or else for others. Every site is taken to cover 0.2 nm², to match the calculated one, to ignore its neighbours and to trap each molecule that strikes it while it's empty. Desorption follows from that by detailed balance. “At once” marks a constant over kT/h, about 10¹³ s⁻¹, where this theory fails and no spread is given. A reaction's rate is how fast an unreacted site is converted for good, if that were its only reaction. A product can fall back until its by-product leaves, or until a further step uses it up, which is assumed to take a second. Only the time that a site spends unreacted is counted, so a rate can exceed that step's. A layer's group that leaves as a molecule counts as lost only once it's in the gas. An H atom that splits off an arriving molecule on a metal is assumed not to return. The rate includes the wait for a molecule, so it can't exceed the collisions, and methods that all reach that limit may still differ on the barrier. Tunnelling, other conformers and a weakly bound molecule's free gliding are left out, so the spread isn't the whole error. These are single steps on an ideal face, and not rates of growth.", "celsius": [150, 250, 350], "pressures_Pa": {"precursor": 10, "inhibitor": 100, "co-reactant": 100}}, "surfaces": {"Ru(0001)": {"is": "bare Ru(0001)", "work_function_eV": {"r²SCAN+rVV10": 5.15}}, "SiOCH": {"is": "methylated amorphous SiO₂ (a model of SiOCH), with 2.8 Si–CH₃ and 1.4 OH per nm²", "note": "This is one patch of 1.5 nm² of one glass, whose sites differ from each other and from other patches'. It has strained small rings, and hollows about 5 Å deep. Its methyls are all on top, where a real low-k film also has them inside, and often pores.", "slab's_band_edges_from_the_vacuum_eV": {"r²SCAN+rVV10": {"highest_filled": -7.73, "lowest_empty": -1.43}, "HSE06-D3(BJ)": {"highest_filled": -8.57, "lowest_empty": -1.24}}}}, "precursor_on_the_clean_surfaces": {"Ru(0001)": {"cell": "1.01 nm², 64 atoms before the gas, 3×3 k-points and 510 eV", "doubts": ["Some of these results are doubtful; see the notes after them."], "whole_molecule": {"shortest_distances_Å": {"its Ru to the face's Ru": 2.6, "its C to the face's Ru": 2.1}, "its_most_stretched_bond": "Ru–C, by 100%", "bader_charge_of_the_bound_molecule_e": -0.73, "binding_energy_eV": {"r²SCAN+rVV10": -3.23, "rev-vdW-DF2": -2.71, "optB88-vdW": -2.52, "spread": "0.71 eV (22%)"}, "vibrations": "calculated", "desorption": {"log10_prefactor_per_second_at_250_C": 19.5, "log10_rate_constant_per_second": {"r²SCAN+rVV10": [-21.1, -13.4, -8.1], "rev-vdW-DF2": [-14.9, -8.3, -3.9], "optB88-vdW": [-12.7, -6.5, -2.3], "spread": [8.4, 6.9, 5.8]}}}, "fastest_reaction_by_r²SCAN+rVV10_at_250_C": {"equation": "Ru(EtCp)(dmpd) → C₁₄H₁₉Ru* + H*, by C–H scission", "doubts": ["Its top is the highest structure on the lowest way through all that DFT's search calculated, and may be no true saddle.", "Some of these results are doubtful; see the notes after them."], "sort": "scission of one of its C–H bonds", "lengths_at_its_top_Å": {"C–H, parting": 1.54}, "bader_charge_of_the_gas's_atoms_at_its_end_e": -1.09, "barrier_eV": {"r²SCAN+rVV10": 0.22, "rev-vdW-DF2": 0.22, "optB88-vdW": 0.28, "spread": "0.06 eV (27%)"}, "top_eV": {"r²SCAN+rVV10": -3.01, "rev-vdW-DF2": -2.49, "optB88-vdW": -2.24, "spread": "0.77 eV (26%)"}, "reaction_energy_eV": {"r²SCAN+rVV10": -3.53, "rev-vdW-DF2": -2.98, "optB88-vdW": -2.74, "spread": "0.79 eV (22%)"}, "vibrations": "calculated", "log10_prefactor_per_second_at_250_C": 13.0, "notes_on_the_results": {"doubts": ["An approximate top stands in for its transition state, so its rate is rough."]}}, "log10_rate_of_the_fastest_reaction_per_site_per_second": {"r²SCAN+rVV10": [4.2, 4.1, 4.1], "rev-vdW-DF2": [4.2, 4.1, 4.1], "optB88-vdW": [4.2, 4.1, 4.1], "spread": [0.0, 0.0, 0.0]}, "notes_on_the_results": {"doubts": ["The bound molecule comes within 2.5 Å of its periodic image, so its energy includes that contact.", "The bound molecule has a bond far longer than in the gas (Ru–C, by 100%), so it's only loosely called whole. Its binding, and the barriers that count from it, are those of a molecule that has already opened or partly come apart."]}}}, "inhibitor_on_the_clean_surfaces": {"Ru(0001)": {"cell": "1.01 nm², 64 atoms before the gas, 3×3 k-points and 540 eV", "whole_molecule": {"shortest_distances_Å": {"its O to the face's Ru": 2.25}, "bader_charge_of_the_bound_molecule_e": 0.02, "binding_energy_eV": {"r²SCAN+rVV10": -1.01, "rev-vdW-DF2": -0.82, "optB88-vdW": -0.85, "spread": "0.19 eV (19%)"}, "vibrations": "calculated", "desorption": {"log10_prefactor_per_second_at_250_C": 16.4, "log10_rate_constant_per_second": {"r²SCAN+rVV10": [5.4, 7.5, 8.9], "rev-vdW-DF2": [7.6, 9.3, 10.5], "optB88-vdW": [7.2, 9.0, 10.2], "spread": [2.2, 1.8, 1.6]}}}, "fastest_reaction_by_r²SCAN+rVV10_at_250_C": {"equation": "EtOH → C₂H₅O* + H*, by C–H scission", "doubts": ["Some of these results are doubtful; see the notes after them."], "sort": "scission of one of its C–H bonds", "lengths_at_its_top_Å": {"C–H, parting": 1.52}, "bader_charge_of_the_gas's_atoms_at_its_end_e": -0.55, "barrier_eV": {"r²SCAN+rVV10": 0.56, "rev-vdW-DF2": 0.59, "optB88-vdW": 0.7, "spread": "0.14 eV (25%)"}, "top_eV": {"r²SCAN+rVV10": -0.45, "rev-vdW-DF2": -0.23, "optB88-vdW": -0.15, "spread": "0.30 eV (67%)"}, "vibrations": "calculated", "log10_prefactor_per_second_at_250_C": 12.0, "notes_on_the_results": {"doubts": ["By r²SCAN+rVV10 at 250 °C its H could return within a second, so its rate holds only if that H is carried off."]}}, "log10_rate_of_the_fastest_reaction_per_site_per_second": {"r²SCAN+rVV10": [5.5, 5.4, 5.0], "rev-vdW-DF2": [4.8, 4.2, 3.8], "optB88-vdW": [4.6, 4.0, 3.7], "spread": [0.9, 1.4, 1.3]}, "other_reactions": [{"equation": "EtOH → OEt* + H*, by O–H scission"}]}, "SiOCH": {"cell": "1.45 nm², 109 atoms before the gas, 1×1 k-points and 540 eV", "whole_molecule": {"shortest_distances_Å": {"its O to the face's H": 1.7, "its H to the face's O": 2.17}, "bader_charge_of_the_bound_molecule_e": 0.03, "binding_energy_eV": {"r²SCAN+rVV10": -0.77, "rev-vdW-DF2": -0.73, "optB88-vdW": -0.86, "HSE06-D3(BJ)": -0.78, "ωB97M-V": -0.77, "spread": "0.13 eV (17%)"}, "vibrations": "calculated", "desorption": {"log10_prefactor_per_second_at_250_C": 16.5, "log10_rate_constant_per_second": {"r²SCAN+rVV10": [8.6, 10.2, 11.2], "rev-vdW-DF2": [9.2, 10.6, 11.5], "optB88-vdW": [7.6, 9.3, 10.4], "HSE06-D3(BJ)": [8.6, 10.1, 11.1], "ωB97M-V": [8.6, 10.2, 11.2], "spread": [1.6, 1.3, 1.1]}}}, "fastest_reaction_by_r²SCAN+rVV10_at_250_C": {"equation": "OH* + EtOH → OEt* + H₂O", "sort": "condensation of its O–H with the face's O–H group", "lengths_at_its_top_Å": {"O–H, parting": 1.13, "Si–O, parting": 1.86, "H–O, forming": 1.32, "Si–O, forming": 1.79}, "barrier_eV": {"r²SCAN+rVV10": 1.24, "rev-vdW-DF2": 1.22, "optB88-vdW": 1.27, "HSE06-D3(BJ)": 1.33, "ωB97M-V": 1.32, "spread": "0.11 eV (9%)"}, "top_eV": {"r²SCAN+rVV10": 0.47, "rev-vdW-DF2": 0.49, "optB88-vdW": 0.41, "HSE06-D3(BJ)": 0.55, "ωB97M-V": 0.55, "spread": "0.14 eV (30%)"}, "reaction_energy_with_the_by_product_in_the_gas_eV": {"r²SCAN+rVV10": -0.18, "rev-vdW-DF2": -0.18, "optB88-vdW": -0.26, "HSE06-D3(BJ)": -0.2, "ωB97M-V": -0.22, "spread": "0.08 eV (44%)"}, "desorption_barrier_of_the_by_product_eV": {"r²SCAN+rVV10": 0.34, "rev-vdW-DF2": 0.3, "optB88-vdW": 0.35, "HSE06-D3(BJ)": 0.31, "ωB97M-V": 0.31, "spread": "0.05 eV (15%)"}, "vibrations": "calculated and estimated", "log10_prefactor_per_second_at_250_C": 11.6}, "log10_rate_of_the_fastest_reaction_per_site_per_second": {"r²SCAN+rVV10": [-2.8, -4.2, -3.4], "rev-vdW-DF2": [-5.5, -4.4, -3.6], "optB88-vdW": [-3.4, -3.6, -2.9], "HSE06-D3(BJ)": [-3.0, -4.7, -4.0], "ωB97M-V": [-2.8, -4.5, -4.0], "spread": [2.7, 1.1, 1.1]}, "other_reactions": [{"equation": "EtOH → OEt* + H*, by O–H scission, opening one of the face's Si–O bonds", "notes_on_the_results": {"doubts": ["At 250 °C its product mostly falls back."]}}]}}, "inhibitor_layers": {"Ru(0001)": {"form": "a layer of C₂H₅O from EtOH, held by O–Ru bonds (EtOH → C₂H₅O* + ½ H₂)", "molecules_in_the_cell": 9, "molecules_per_nm2": 5.7, "height_Å": 4.6, "bonds_to_the_face": {"O–Ru": {"for_each_molecule": 2.6, "mean_Å": 2.17}}, "share_of_the_face_hidden_from_above": 0.93, "widest_opening_from_above_Å": 1.1, "widest_opening_with_one_missing_Å": 1.6, "energy_of_adding_the_first_eV": {"r²SCAN+rVV10": -1.15, "rev-vdW-DF2": -1.01, "optB88-vdW": -1.08, "spread": "0.14 eV (12%)"}, "loss_by_heat": {"equation": "C₂H₅O* → C₂H₄O + H*", "doubts": ["Some of these results are doubtful; see the notes after them."], "top_eV": {"r²SCAN+rVV10": 0.62, "rev-vdW-DF2": 0.59, "optB88-vdW": 0.67, "spread": "0.08 eV (13%)"}, "note": "In r²SCAN+rVV10 its top is crossed far faster than this, and the rate is set by the escape of what leaves.", "reaction_energy_with_the_by_product_adsorbed_eV": {"r²SCAN+rVV10": -0.02, "rev-vdW-DF2": -0.02, "optB88-vdW": 0.07, "spread": "0.09 eV"}, "reaction_energy_with_the_by_product_in_the_gas_eV": {"r²SCAN+rVV10": 1.34, "rev-vdW-DF2": 1.13, "optB88-vdW": 1.29, "spread": "0.21 eV (16%)"}, "vibrations": "calculated", "log10_rate_per_molecule_per_second": {"r²SCAN+rVV10": [3.2, 6.1, 8.0], "rev-vdW-DF2": [5.7, 8.0, 9.2], "optB88-vdW": [4.8, 7.2, 8.6], "spread": [2.5, 1.9, 1.2]}, "notes_on_the_results": {"doubts": ["The layer is crowded, in that its weakest molecule gains 0.6 eV less than a lone one in r²SCAN+rVV10. Any one molecule's loss can relieve that, so a fast loss may only thin the layer."]}}}, "SiOCH": {"doubts": ["Some of these results are doubtful; see the notes after them."], "height_Å": 2.4, "bonds_to_the_face": {"O–Si": {"for_each_molecule": 1.0, "mean_Å": 1.63}}, "hydrogen_bonds": {"the face's O–H to its O": {"for_each_molecule": 0.4, "mean_Å": 1.77}}, "share_of_the_face_hidden_from_above": 0.6, "widest_opening_from_above_Å": 4.0, "widest_opening_with_one_missing_Å": 4.1, "face's_protons_left_in_the_cell": {"O–H": 7}, "energy_of_adding_the_first_eV": {"r²SCAN+rVV10": -1.29, "rev-vdW-DF2": -1.25, "optB88-vdW": -1.39, "HSE06-D3(BJ)": -1.29, "ωB97M-V": -1.29, "spread": "0.14 eV (11%)"}, "notes_on_the_results": {"doubts": ["By r²SCAN+rVV10 this form wouldn't be taken up in 100 s at 100 Pa and then stay for a second, between 100 and 300 °C, so the layer may not form.", "Its first molecule's energy is -1.29 eV in r²SCAN+rVV10, where the separate calculation of its reactions on the clean face gave -0.85, at another site or in another pose or cell."]}}}, "precursor_on_a_full_layer": {"Ru(0001)": {"note": "These take the layer as given, though r²SCAN+rVV10 doesn't show it to stay at 150 or 250 or 350 °C.", "cell": "1.57 nm², with 172 atoms in the slab and its layer, 2×2 k-points and a cutoff of 540 eV", "whole_molecule": {"shortest_distances_Å": {"its H to an inhibitor's H": 2.19}, "height_of_its_Ru_above_the_undisturbed_layer's_highest_heavy_atom_Å": 3.2, "bader_charge_of_the_bound_molecule_e": 0.0, "binding_energy_eV": {"r²SCAN+rVV10": -0.61, "rev-vdW-DF2": -0.53, "optB88-vdW": -0.77, "spread": "0.24 eV (39%)"}, "vibrations": "estimated", "desorption": {"log10_rate_constant_per_second": {"r²SCAN+rVV10": [12.9, "at once", "at once"], "rev-vdW-DF2": ["at once", "at once", "at once"], "optB88-vdW": [11.0, 12.6, "at once"]}}}, "fastest_reaction_by_r²SCAN+rVV10_at_250_C": {"equation": "Ru(EtCp)(dmpd) → C₁₄H₁₉Ru* + H*, by C–H scission", "doubts": ["Some of these results are doubtful; see the notes after them."], "sort": "scission of one of its C–H bonds", "lengths_at_its_top_Å": {"C–H, parting": 1.69}, "barrier_eV": {"r²SCAN+rVV10": 1.71, "rev-vdW-DF2": 1.91, "optB88-vdW": 1.9, "spread": "0.20 eV (12%)"}, "top_eV": {"r²SCAN+rVV10": 1.1, "rev-vdW-DF2": 1.39, "optB88-vdW": 1.13, "spread": "0.29 eV (26%)"}, "reaction_energy_eV": {"r²SCAN+rVV10": 0.6, "rev-vdW-DF2": 0.94, "optB88-vdW": 0.69, "spread": "0.34 eV (57%)"}, "vibrations": "estimated", "log10_prefactor_per_second_at_250_C": 12.2, "notes_on_the_results": {"doubts": ["By r²SCAN+rVV10 at 250 °C its H could return within a second, so its rate holds only if that H is carried off.", "Its saddle wasn't followed down to the reactants and the products.", "The search moved inhibitors by up to 2.6 Å across the face, and the energies include that. No barrier to those moves was calculated, so the layer may block more than this shows."]}}, "log10_rate_of_the_fastest_reaction_per_site_per_second": {"r²SCAN+rVV10": [-14.0, -11.9, -10.4], "rev-vdW-DF2": [-17.3, -14.6, -12.7], "optB88-vdW": [-14.3, -12.1, -10.6], "spread": [3.3, 2.7, 2.3]}}, "SiOCH": "It wasn't calculated, since this layer isn't shown to stay at any of these temperatures, by any of the methods."}, "precursor_on_a_layer_with_one_molecule_missing": {"Ru(0001)": {"note": "These take the layer as given, though r²SCAN+rVV10 doesn't show it to stay at 150 or 250 or 350 °C.", "cell": "1.57 nm², with 164 atoms in the slab and its layer, 2×2 k-points and a cutoff of 540 eV", "whole_molecule": {"shortest_distances_Å": {"its H to an inhibitor's H": 2.09}, "height_of_its_Ru_above_the_undisturbed_layer's_highest_heavy_atom_Å": 2.7, "bader_charge_of_the_bound_molecule_e": 0.01, "binding_energy_eV": {"r²SCAN+rVV10": -0.64, "rev-vdW-DF2": -0.53, "optB88-vdW": -0.78, "spread": "0.25 eV (39%)"}, "vibrations": "estimated", "desorption": {"log10_rate_constant_per_second": {"r²SCAN+rVV10": [12.5, "at once", "at once"], "rev-vdW-DF2": ["at once", "at once", "at once"], "optB88-vdW": [10.9, 12.5, "at once"]}}}, "fastest_reaction_by_r²SCAN+rVV10_at_250_C": {"equation": "Ru(EtCp)(dmpd) → C₁₄H₁₉Ru* + H*, by C–H scission", "doubts": ["Some of these results are doubtful; see the notes after them."], "sort": "scission of one of its C–H bonds", "lengths_at_its_top_Å": {"C–H, parting": 1.59}, "barrier_eV": {"r²SCAN+rVV10": 1.06, "rev-vdW-DF2": 1.25, "optB88-vdW": 1.25, "spread": "0.19 eV (18%)"}, "reaction_energy_eV": {"r²SCAN+rVV10": -0.21, "rev-vdW-DF2": 0.16, "optB88-vdW": -0.12, "spread": "0.37 eV (176%)"}, "vibrations": "estimated", "log10_prefactor_per_second_at_250_C": 12.6, "notes_on_the_results": {"doubts": ["By r²SCAN+rVV10 at 250 °C its H could return within a second, so its rate holds only if that H is carried off.", "Its saddle wasn't followed down to the reactants and the products.", "The search took the layer to a lower form. Relaxed alone in r²SCAN+rVV10, it lies 0.14 eV lower for the reaction's top, and that energy counts from it. No barrier to the layer's change was calculated.", "The search moved inhibitors by up to 2.8 Å across the face, and the energies include that. No barrier to those moves was calculated, so the layer may block more than this shows."]}}, "log10_rate_of_the_fastest_reaction_per_site_per_second": {"r²SCAN+rVV10": [-5.4, -4.8, -4.4], "rev-vdW-DF2": [-9.0, -7.8, -6.9], "optB88-vdW": [-5.9, -5.3, -4.8], "spread": [3.6, 3.0, 2.5]}}, "SiOCH": "It wasn't calculated, since this layer isn't shown to stay at any of these temperatures, by any of the methods."}, "comparison": {"about": "These are calculated steps on ideal slabs, and no forecast of whether or where a film grows, even where the methods agree. A rule that we built on such steps called 22 of 50 published cases of selective deposition rightly (44%), where always saying “no selectivity” gets 25. What follows comes from the same states as the rates above. The precursor's uptake is how often an empty site gains it for at least a second. Where the bound molecule stays that long, every collision is assumed to count, less any that a calculated saddle before that state turns back. Otherwise it's the collisions times the chance of its likeliest reaction that leaves its central atom there. It has a range where a product can fall back or carry that atom off, or where the whole molecule, if it ignored its neighbours, would fill most sites but leaves within a second, as the further step that uses that state up takes a second or no time. Where r²SCAN+rVV10 has a by-product leave within that second, its calculated exit is the further step, and gives no range. By our own criterion the inhibitor stays where a lone molecule takes the layer's form within 100 s at 100 Pa, and then can't return to the gas within a second. A form that loses an H to a metal, or an acidic one to a bare metallic nitride's N or a metal's adsorbed O (whose hop to the metal is assumed), stays instead unless it's over 0.2 eV uphill in free energy, with that H adsorbed or gone as H₂ at 0.1 Pa, and always where we lack the H's energy. The layer is then taken to be complete, unless heat removes one of its molecules, or takes one over the top of a scission on a metal (other than a β hydrogen's), within a second, which may only thin it, and the precursor then has no rate. Nor has it where a form that wouldn't last crosses such a top, or loses one of two fragments other than H, sooner than it returns to the gas. Otherwise, where no form stays the surface is taken to be clean, though a few molecules may still break there, and where only another form does, whose layer wasn't calculated, the precursor has no rate. A layer is full by our own cut-off on what a further molecule gains, and a missing molecule's site is as it was before the inhibitor came. Further bonds, cross-links and reactions of a molecule's leftover ligands are left out, and only a few sorts of loss were searched. A form that has given off a by-product is assumed not to return, though on a hydroxylated oxide it might, by taking a neighbouring OH's proton.", "the_inhibitor's_fate": {"Ru(0001)": {"r²SCAN+rVV10": ["thins or decomposes", "thins or decomposes", "thins or decomposes"], "rev-vdW-DF2": ["thins or decomposes", "thins or decomposes", "thins or decomposes"], "optB88-vdW": ["thins or decomposes", "thins or decomposes", "thins or decomposes"]}, "SiOCH": {"r²SCAN+rVV10": ["has no known fate (its layer's energies and a lone molecule's disagree)", "has no known fate (its layer's energies and a lone molecule's disagree)", "doesn't stay"], "rev-vdW-DF2": ["doesn't stay by the paths that were found", "has no known fate (its layer's energies and a lone molecule's disagree)", "doesn't stay"], "optB88-vdW": ["has no known fate (its layer's energies and a lone molecule's disagree)", "has no known fate (its layer's energies and a lone molecule's disagree)", "doesn't stay"], "HSE06-D3(BJ)": ["has no known fate (its layer's energies and a lone molecule's disagree)", "has no known fate (its layer's energies and a lone molecule's disagree)", "doesn't stay"], "ωB97M-V": ["has no known fate (its layer's energies and a lone molecule's disagree)", "has no known fate (its layer's energies and a lone molecule's disagree)", "doesn't stay"]}}, "log10_of_the_precursor's_uptake_on_Ru(0001)_over_that_on_SiOCH": {"without the inhibitor": {"r²SCAN+rVV10": ["11.2 to 12.7", 11.0, 9.5], "rev-vdW-DF2": ["11.8 to 13.3", 10.9, 9.7], "optB88-vdW": ["7.4 to 8.9", 7.7, 6.8], "spread": [4.4, 3.3, 2.9]}}, "at_250_C": {"the inhibitor": "By r²SCAN+rVV10, on Ru(0001) the inhibitor thins or decomposes, and on SiOCH it has no known fate (its layer's energies and a lone molecule's disagree). On Ru(0001) the layer's form lasts only if the H that it loses is carried off. On Ru(0001) heat removes a better-held molecule of the layer in about 10^-6 s (C₂H₅O* → C₂H₄O + H*, +1.3 eV). What that leaves can differ from the calculated gap. On SiOCH the inhibitor would react in about 10^4.2 s, so a longer dose or a slightly lower barrier would leave some of it. ", "without the inhibitor": "By r²SCAN+rVV10, on Ru(0001) the precursor binds by 3.2 eV and stays, and is assumed to be taken up at every collision, which is an upper limit, as any barrier on its way in is left out. On Ru(0001) its bound state already has a bond far longer than in the gas, and so is partly reacted. On SiOCH the precursor is taken up by reacting (O–H* + Ru(EtCp)(dmpd) → O–Ru(EtCp)* + Hdmpd), at about 10^-7 s⁻¹. On SiOCH that reaction may have an easier way than the one that is given, so the rate may be too low. Its calculated uptake is at least tenfold faster on Ru(0001) by all 3 methods."}}, "run_times": {"about": "Measured hours of all the calculations that this pair draws on, most of which other records share. A card is a GPU.", "programs": ["dft", "dft", "PET-MAD-S 1.6.0", "simple-dftd3 1.7"], "r²SCAN+rVV10": {"core_hours": 2320.02, "card_hours": 0.56}, "rev-vdW-DF2": {"core_hours": 252.15}, "optB88-vdW": {"core_hours": 244.86}, "HSE06-D3(BJ)": {"core_hours": 2.37, "card_hours": 0.12}, "ωB97M-V": {"core_hours": 9.52, "card_hours": 0.24}, "searches, and other runs": {"core_hours": 706.53, "card_hours": 0.31}}}